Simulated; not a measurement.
{"formula": "TlCa2PuBr8", "space_group": "P2/m", "property": "effective masses", "method": {"name": "r²SCAN+rVV10 without spin–orbit coupling or phonons, as the bare bands' conductivity masses, averaged over each edge's carriers at 300 K", "program": "The DFT code and BoltzTraP2 26.3.1"}, "notes": ["A carrier's mass is the harmonic mean over directions.", "The distance to the next band is the least at one k-point, among the states within 0.1 eV of the edge.", "A density-of-states mass is that of one band with both spins which would hold as many carriers.", "The moments are held in their order, which a real crystal may have lost at 300 K. Another order, even of nearly the same energy, can halve or double a heavy mass.", "Values are capped at 50 mₑ. A heavier mass is only rough, and the interpolation's noise can make it far too light.", "In reality an actinide's 5f bands are much changed by spin–orbit coupling and by correlation, which are left out, so the figures for any edge that is made of them are only a rough guide.", "Coordinates of k are in the reciprocal axes of the conventional cell.", "The remaining notes are on the crystal's structure and ground state.", "A partly filled 5f shell has several states in r²SCAN, and a calculation can end in one that is up to 0.1 eV per atom above the lowest, with another gap and another ranking of the magnetic orders.", "r²SCAN puts the filled 5f levels of plutonium too high and the empty ones too low, so the real gap may be much wider than r²SCAN's, as it was by 1.5 to 2 eV in our tests of three dioxides.", "With spin–orbit coupling a gap in r²SCAN+rVV10 is usually too narrow, so it needn't be nearer the real one than the gap without.", "r²SCAN+rVV10 can choose the wrong magnetic order, or give one to a crystal that really has none."], "caution": "Some of these results are doubtful; see the notes after them.", "structure": {"cell": {"a": 6.699, "b": 8.881, "c": 6.988, "beta": 90.41}, "sites": [["Tl", "1a", 0, 0, 0], ["Ca", "2l", 0.5, 0.2457, 0.5], ["Pu", "1b", 0, 0.5, 0], ["Br", "2m", 0.2614, 0, 0.6243], ["Br", "2n", 0.2551, 0.5, 0.6563], ["Br", "4o", 0.2616, 0.2785, 0.1559]], "relaxed_in": "r²SCAN+rVV10", "starting_structure": "a calculated one from the Alexandria database"}, "values": {"electron_mass_mₑ": 35, "electron_masses_by_direction_mₑ": {"at 19° from [101]": 15, "at 21° from [10−1]": "over 50", "along b": "over 50"}, "electron_density_of_states_mass_mₑ": 10, "effective_density_of_conduction_states_at_300_K_per_cm3": 8.5e+20, "conduction_bottom_at": "zone-boundary point k = (0.5, 0, 0)", "distance_to_the_next_conduction_band_of_its_spin_eV": 0.02, "distance_to_the_conduction_bottom_of_the_other_spin_eV": 1.64, "hole_mass_mₑ": "over 50", "hole_masses_by_direction_mₑ": {"at 22° from c": "over 50", "at 22° from the normal to the bc plane": "over 50", "along b": "over 50"}, "hole_density_of_states_mass_mₑ": 12, "effective_density_of_valence_states_at_300_K_per_cm3": 1.1e+21, "valence_top_at": "zone-boundary point k = (0, 0.5, 0)", "distance_to_the_next_valence_band_of_its_spin_eV": 0.13, "distance_to_the_valence_top_of_the_other_spin_eV": 0.51}, "ground_state": {"method": "r²SCAN+rVV10", "program": "dft", "energy_above_hull_meV_per_atom": 67, "magnetic_order": "ferromagnetic", "kind_of_order_is_decided_in_this_method": false}, "notes_on_the_results": {"notes": ["Electrons, whose edge lies at the zone-boundary point k = (0.5, 0, 0): 14.9 mₑ at 19° from [101], 57 at 21° from [10−1] and 710 along b, with a harmonic mean of 34.8. Their density-of-states mass, that of one band with both spins which would hold as many carriers as all their valleys do, is 10.5 mₑ. At the edge's own wavevector, the next band of its spin lies 0.11 eV higher. Among the states within 0.1 eV of the edge, that vertical distance falls to about 0.02 eV. The other spin's edge lies about 1.64 eV higher.", "Holes, whose edge lies at the zone-boundary point k = (0, 0.5, 0): 52 mₑ at 22° from c, 200 at 22° from the normal to the bc plane and over 4700 along b, with a harmonic mean of 120. Their density-of-states mass, that of one band with both spins which would hold as many carriers as all their valleys do, is 12.2 mₑ. At the edge's own wavevector, the next band of its spin lies 0.23 eV lower. Among the states within 0.1 eV of the edge, that vertical distance falls to about 0.13 eV. The other spin's edge lies about 0.51 eV lower.", "HSE06 puts the conduction bottom at zone-boundary point k = (0.5, 0.5, 0), so the electrons' masses may differ from these.", "HSE06 puts the valence top at zone-boundary point k = (0.5, 0.5, 0), so the holes' masses may differ from these.", "The gap of these bands, 0.94 eV, is well under HSE06's, 2.65, so their edges may be other states than the real ones, or have other shapes.", "The remaining notes are on the crystal's structure and ground state.", "The ground state's moments on plutonium are the spins alone, without the orbital moments that spin–orbit coupling brings. The real moments on plutonium, and their order, may be quite different, or they may vanish.", "The magnetic order is undecided, since the lowest states are too close to rank with confidence."], "on_the_method": {"known_error": "We have no test on magnets or on bands as narrow as its electrons' and holes', whose masses depend strongly on the functional, and whose real carriers often hop as small polarons."}}, "run_times": {"this_property": ["r²SCAN+rVV10 single point with band energies, 4 runs (12 atoms, 108 k-points, spin-polarised): from 1.9 min (bands at 40 k-points) to 5.3 min (bands at 320 k-points) on 16 vCPUs (Intel Xeon), summing to 12 min.", "BoltzTraP2, band interpolation and Boltzmann transport (12 atoms, 4 bands, 61 irreducible k-points): 2 s on 4 vCPUs (Intel Xeon).", "Together these used 3.3 vCPU-hours."]}}